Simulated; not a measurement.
{"formula": "Li2FeRh3O8", "space_group": "R-3m", "property": "relaxed structure and formation energy", "method": {"name": "r²SCAN+U (U = 2.5 eV on Fe)", "program": "dft", "known_error": "On oxides and halides with a U in our tests, it missed measured formation enthalpies by 0.03 eV per atom and volumes by 1% on average. Its competing phases and elements may have used any of our builds. Put on one zero, their energies agreed within 0.13 meV per atom in nine of ten, but about one magnetic run in fifty ended in another state."}, "notes": ["A learned potential took the relaxation's first steps, and DFT finished it. No distortion of lower symmetry was looked for, except any that an order of spins or orbitals brings, so the crystal may be unstable against one.", "The hull is built from a list of measured and predicted phases of these elements, in the same method. Most of those were relaxed by a learned potential and then loosely by DFT, which in a few left the potential's cell as it was.", "The energies of the metals with a U, and of O₂, F₂ and Cl₂, each have a shift that is fitted to measured formation enthalpies.", "The states at the Fermi level are averaged over about 0.1 eV.", "A label such as O1 counts that element's sites, in the structure's order.", "The formation energy is relative to bcc Li, Fe's fitted energy, fcc Rh and O₂'s fitted energy.", "Our list of phases has no other structure of this formula, so none was compared.", "The calculation leaves out spin–orbit coupling, which is strong on Rh, and can change or remove the moments, and with them the order and any gap.", "r²SCAN+U can choose the wrong magnetic order, or give one to a crystal that really has none."], "caution": "Some of these results are doubtful; see the notes after them.", "values": {"formation_energy_eV_per_atom": -1.411, "energy_above_hull_meV_per_atom": 32, "band_gap_eV": 0.0, "states_at_fermi_level_per_eV_per_atom": 0.46, "unenhanced_sommerfeld_coefficient_mJ_per_K2_per_mol_of_atoms": 1.09, "density_g_per_cm3": 5.54, "volume_Å3_per_atom": 10.83, "magnetic_order": "ferromagnetic", "kind_of_order_is_decided_in_this_method": true, "net_moment_μB_per_formula_unit": 7.0, "dimensions_of_bonding": 3, "is_polar": false, "nearest_neighbours_Å": {"Li–O": 2.0, "Rh–O": 2.01, "Fe–O": 2.04}, "neighbours": {"Li": "4 O (3 at 2.00 and 1 at 2.07 Å) [LiO₄ tetrahedron]", "Fe": "6 O at 2.04 Å [FeO₆ octahedron, angles 85 to 95°]", "Rh": "6 O at 2.01 Å [RhO₆ octahedron, angles 82 to 98°]", "O1": "3 Rh at 2.01 Å and 1 Li at 2.07 Å", "O2": "1 Li at 2.00 Å, 2 Rh at 2.01 Å and 1 Fe at 2.04 Å"}, "shortest_distances_of_other_pairs_Å": {"Fe–Rh": 2.96, "Rh–Rh": 3.03, "Li–Li": 3.4, "Li–Rh": 3.47, "Li–Fe": 3.57}, "lowest_mixture_of_other_formulas": [{"formula": "LiRh2O4", "space_group": "P2_1/c", "share_of_atoms": 0.5, "formation_energy_eV_per_atom": -1.321, "structure_is_by_analogy": true}, {"formula": "LiFeO2", "space_group": "I4_1/amd", "share_of_atoms": 0.286, "formation_energy_eV_per_atom": -1.949, "structure_is_from": "the Materials Project"}, {"formula": "RhO2", "space_group": "P4_2/mnm", "share_of_atoms": 0.214, "formation_energy_eV_per_atom": -1.055, "structure_is_from": "the Materials Project"}], "energy_above_that_mixture_meV_per_atom": 32}, "structure": {"cell": {"a": 6.062, "c": 14.3}, "sites": [["Li", "6c", 0, 0, 0.3812], ["Fe", "3a", 0, 0, 0], ["Rh", "9d", 0.5, 0, 0.5], ["O", "6c", 0, 0, 0.2363], ["O", "18h", 0.1516, 0.8484, 0.089]], "relaxed_in": "r²SCAN+U (U = 2.5 eV on Fe)", "before_relaxation": {"source": "a guess, made by putting other elements into another crystal's structure, and relaxing or resizing it with learned potentials", "space_group": "R-3m", "cell": {"a": 6.011, "c": 14.221}, "sites": [["Li", "6c", 0, 0, 0.3761], ["Fe", "3a", 0, 0, 0], ["Rh", "9d", 0.5, 0, 0.5], ["O", "6c", 0, 0, 0.2384], ["O", "18h", 0.1482, 0.8518, 0.083]]}}, "notes_on_the_results": {"notes": ["Through its 4 O, Li shares corners with 3 Fe and 9 Rh. Through its 6 O, Fe shares edges with 6 Rh, and corners with 6 Li. Through its 6 O, Rh shares edges with 2 Fe and 4 Rh, and corners with 6 Li.", "The relaxed crystal is itself among the listed phases, one built by analogy with a form of Li₂Mn₃FeO₈.", "Occupations of the d shells' natural orbitals, out of 1 for each spin, with U = 2.5 eV on Fe: Fe, majority 1.00 × 3, 0.99 × 2 and minority 0.28 × 2, 0.09 × 2, 0.08.", "The electrons with a U may settle in several states, and this is the lowest that a search found in this cell.", "Its Fermi level lies about 0.7 eV below a gap of about 1.3 eV, with 2 holes between them for every 14 atoms.", "The crystal comes out as a metal with its U, which suits insulators: a U favours moments, and an order of charges or orbitals that would open a gap can be missed."]}, "run_times": {"relaxation_and_ground_state": ["The learned potential PET-OMat, first guess at the structure, which DFT may not use (14 atoms): 14 s on 4 vCPUs (Intel Xeon).", "r²SCAN+U single point, 14 runs: from 6 s (14 atoms, 4×4×4 k-mesh, spin-polarised) to 24 s (28 atoms, 64 k-points, spin-polarised, light settings) on 4 vCPUs, summing to 2.7 min.", "r²SCAN+U single point, 6 runs (spin-polarised): from 11 s (14 atoms, 80 k-points, light settings) to 21 s (28 atoms, 338 k-points) on 16 vCPUs (AMD EPYC), summing to 88 s.", "r²SCAN+U search for the lowest filling of the orbitals, 2 runs (14 atoms, 16 k-points, spin-polarised, light settings): 9 to 17 s each on 4 vCPUs (AMD EPYC).", "r²SCAN+U relaxation, 3 runs (spin-polarised, 6 steps): from 16 s (14 atoms, 7×7×7 k-mesh) to 34 s (28 atoms, 196 k-points) on 16 vCPUs (AMD EPYC), summing to 71 s.", "r²SCAN+U single point (14 atoms, 5×5×5 k-mesh, spin-polarised, light settings): 3.9 min on 4 vCPUs (AMD EPYC).", "r²SCAN+U single point, 3 runs (spin-polarised, light settings): from 15 s (14 atoms, 80 k-points) to 3.5 min (28 atoms, 64 k-points) on 16 vCPUs (AMD EPYC), summing to 6.4 min.", "r²SCAN+U single point with band energies, 3 runs (14 atoms, 676 k-points, spin-polarised): from 13 s (bands at 45 k-points) to 16 s (bands at 162 k-points) on 16 vCPUs (AMD EPYC), summing to 43 s.", "Together these used 3.1 vCPU-hours."]}}